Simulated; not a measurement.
{"formula": "AcHIBr", "space_group": "R3m", "property": "effective masses", "method": {"name": "r²SCAN+rVV10 without spin–orbit coupling or phonons, as the bare bands' conductivity masses, averaged over each edge's carriers at 300 K", "program": "The DFT code and BoltzTraP2 26.3.1", "known_error": "In our tests against HSE06 with spin–orbit coupling, r²SCAN's mean masses were 8% off for the electrons of 12 semiconductors and 13% off for the holes of nine, which were mostly too light."}, "notes": ["A carrier's mass is the harmonic mean over directions.", "The distance to the next band is the least at one k-point, among the states within 0.1 eV of the edge.", "Spin–orbit coupling on its heavy atoms can change the masses markedly.", "Coordinates of k are in the reciprocal axes of the conventional cell.", "The remaining notes are on the crystal's structure and ground state.", "The gap of a halide in r²SCAN+rVV10 is typically 25 to 35% too narrow, by our tests.", "With spin–orbit coupling a gap in r²SCAN+rVV10 is usually too narrow, so it needn't be nearer the real one than the gap without."], "values": {"electron_mass_mₑ": 0.64, "electron_masses_by_direction_mₑ": {"in the ab plane": 0.5, "along c": 1.6}, "electron_density_of_states_mass_mₑ": 0.7, "effective_density_of_conduction_states_at_300_K_per_cm3": 1.5e+19, "conduction_bottom_at": "zone-boundary point k = (0, 0, 1.5)", "distance_to_the_next_conduction_band_eV": 0.44, "hole_mass_mₑ": 1.8, "hole_masses_by_direction_mₑ": {"in the ab plane": 1.3, "along c": 8.3}, "hole_density_of_states_mass_mₑ": 6.7, "effective_density_of_valence_states_at_300_K_per_cm3": 4.3e+20, "valence_top_at": "near k = (0, 0.1, 1)", "distance_to_the_next_valence_band_eV": 0.08}, "structure": {"cell": {"a": 4.33, "c": 22.303}, "sites": [["Ac", "3a", 0, 0, 0], ["H", "3a", 0, 0, 0.3344], ["I", "3a", 0, 0, 0.7682], ["Br", "3a", 0, 0, 0.5793]], "relaxed_in": "r²SCAN+rVV10", "starting_structure": "a calculated one from the Alexandria database"}, "ground_state": {"method": "r²SCAN+rVV10", "program": "dft", "energy_above_hull_meV_per_atom": 0, "magnetic_order": "none"}, "run_times": {"this_property": ["r²SCAN+rVV10 single point with band energies, 7 runs (4 atoms, 81 k-points): from 18 s (bands at 1 k-point) to 58 s (bands at 320 k-points) on 4 vCPUs (AMD EPYC), summing to 4.4 min.", "BoltzTraP2, band interpolation and Boltzmann transport (4 atoms, 5 bands, 463 irreducible k-points): 25 s on 4 vCPUs (Intel Xeon).", "Together these used 19 vCPU-minutes."]}}